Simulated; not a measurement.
{"formula": "BaCaCo2Fe2O7", "space_group": "P1", "property": "magnetic ground state among collinear orders", "method": {"name": "r²SCAN+U (U = 2.3 eV on Co and 2.5 eV on Fe)", "program": "dft", "known_error": "On oxides and halides with a U in our tests, it told rightly whether a magnet has a net moment or is an antiferromagnet in 158 of 184, missed measured ordered moments by 0.3 μB on average, and gave an order to 10 of 11 that really have none. Its competing phases and elements may have used any of our builds. Put on one zero, their energies agreed within 0.13 meV per atom in nine of ten, but about one magnetic run in fifty ended in another state."}, "notes": ["The moments are spins alone, and a site's is that within a sphere whose radius is about 0.4 of its atom's shortest bond.", "A label such as Co1 counts that element's sites, in the structure's order.", "In our tests on oxides, the gap in r²SCAN with a U missed measured ones by 0.5 eV on average, and was about as often too wide as too narrow."], "caution": "Some of these results are doubtful; see the notes after them.", "values": {"magnetic_order": "antiferromagnetic", "kind_of_order_is_decided_in_this_method": true, "net_moment_μB_per_formula_unit": 0.0, "site_moments_μB": {"Co1": [2.38, -2.38], "Co2": [2.42, -2.42], "Co4": [2.4, -2.4], "Co3": [2.38, -2.38], "Fe1": [3.67, -3.67], "Fe2": [3.69, -3.69], "Fe3": [3.67, -3.67], "Fe4": [3.7, -3.7], "O14": [0.14, -0.14], "O9": [0.03, -0.03], "O10": [0.12, -0.12], "O5": [0.12, -0.12], "O7": [0.13, -0.13], "O6": [0.13, -0.13], "O3": [0.25, -0.25], "O1": [0.15, -0.15], "O4": [0.13, -0.13]}, "list_of_orders": [{"order": "the ground state's order (spins opposed in all of the Co1–Fe2 pairs at 3.09 Å, all of the Co4–Fe2 pairs at 3.11 Å, none of the Co1–Co4 pairs at 3.12 Å, all of the Co3–Co4 pairs at 3.13 Å and none of the Co2–Fe4 pairs at 3.13 Å)", "energy_meV_per_magnetic_atom": -110}, {"order": "spins opposed in all of the Co1–Fe2 pairs at 3.09 Å, all of the Co4–Fe2 pairs at 3.11 Å, all of the Co1–Co4 pairs at 3.12 Å, all of the Co3–Co4 pairs at 3.13 Å and all of the Co2–Fe4 pairs at 3.13 Å", "energy_meV_per_magnetic_atom": -109}, {"order": "spins opposed in all of the Co1–Fe2 pairs at 3.09 Å, all of the Co4–Fe2 pairs at 3.11 Å, all of the Co1–Co4 pairs at 3.12 Å, all of the Co3–Co4 pairs at 3.13 Å and none of the Co2–Fe4 pairs at 3.13 Å", "energy_meV_per_magnetic_atom": -106}, {"order": "Co opposed to Fe (spins opposed in all of the Co1–Fe2 pairs at 3.09 Å, all of the Co4–Fe2 pairs at 3.11 Å, none of the Co1–Co4 pairs at 3.12 Å, none of the Co3–Co4 pairs at 3.13 Å and all of the Co2–Fe4 pairs at 3.13 Å)", "energy_meV_per_magnetic_atom": -62}, {"order": "parallel spins", "energy_meV_per_magnetic_atom": 0}]}, "structure": {"cell": {"a": 6.369, "b": 6.377, "c": 10.261, "alpha": 89.72, "beta": 89.83, "gamma": 60.15}, "sites": [["Ba", "1a", 0, 0, 0], ["Ba", "1a", 0.3296, 0.3375, 0.5581], ["Ca", "1a", 0.0006, 0.0026, 0.6562], ["Ca", "1a", 0.3322, 0.3367, 0.1551], ["Co", "1a", 0.0068, 0.5152, 0.8474], ["Co", "1a", 0.324, 0.8702, 0.3483], ["Co", "1a", 0.4734, 0.0132, 0.8468], ["Co", "1a", 0.5143, 0.4771, 0.8452], ["Fe", "1a", 0.6624, 0.6763, 0.5975], ["Fe", "1a", 0.6642, 0.6687, 0.0872], ["Fe", "1a", 0.8165, 0.333, 0.3453], ["Fe", "1a", 0.8656, 0.813, 0.3415], ["O", "1a", 0.1365, 0.2058, 0.3016], ["O", "1a", 0.143, 0.1899, 0.7861], ["O", "1a", 0.185, 0.6762, 0.2886], ["O", "1a", 0.1877, 0.6623, 0.7793], ["O", "1a", 0.3571, 0.8932, 0.5332], ["O", "1a", 0.437, 0.9815, 0.0361], ["O", "1a", 0.5835, 0.4389, 0.0338], ["O", "1a", 0.6579, 0.1523, 0.7786], ["O", "1a", 0.665, 0.6717, 0.7791], ["O", "1a", 0.6741, 0.6663, 0.2781], ["O", "1a", 0.6892, 0.1384, 0.292], ["O", "1a", 0.7602, 0.3676, 0.5253], ["O", "1a", 0.8763, 0.7704, 0.5225], ["O", "1a", 0.9769, 0.5854, 0.0351]], "relaxed_in": "r²SCAN+U (U = 2.3 eV on Co and 2.5 eV on Fe)", "starting_structure": "a calculated one from the Materials Project"}, "ground_state": {"method": "r²SCAN+U", "program": "dft", "energy_above_hull_meV_per_atom": 15}, "notes_on_the_results": {"notes": ["By their coarse meshes of k-points, the list's energies can be several meV off.", "The crystal's relaxation began in space group Cm with 26 atoms in the primitive cell, and didn't keep that symmetry.", "Spins are opposed in all of the Co3–Co4 pairs at 3.10 Å and in all of the Co1–Co3 pairs at 3.10 Å.", "This is the lowest state found from 50 collinear starts. The list's distances and energies, per Co or Fe atom, are from rougher runs with fewer k-points, on the structure relaxed from parallel spins. With the two compared states relaxed and with the full k-points, this state lies 117 meV per Co or Fe atom below parallel spins. The list leaves out further states, from −106 up.", "The electrons with a U may settle in several states, and this is the lowest that a search found in this cell."]}}